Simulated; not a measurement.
{"formula": "Eu3V2O8", "space_group": "C2", "property": "relaxed structure and formation energy", "method": {"name": "r²SCAN", "program": "dft", "known_error": "On oxides and halides in our tests, it missed measured formation enthalpies by 0.07 eV per atom and volumes by 1% on average. Its competing phases and elements may have used any of our builds. Put on one zero, their energies agreed within 0.13 meV per atom in nine of ten, but about one magnetic run in fifty ended in another state."}, "notes": ["The hull is built from a list of measured and predicted phases of these elements, in the same method. Most of those were relaxed by a learned potential and then loosely by DFT, which in a few left the potential's cell as it was.", "In our tests the cohesive energies of 22 transition metals missed by 0.4 eV per atom on average, and a compound carries its elements' errors in proportion.", "A label such as Eu1 counts that element's sites, in the structure's order.", "The formation energy is relative to distorted bcc Eu (antiferromagnetic in r²SCAN), bcc V and O₂ molecules.", "r²SCAN can make the volume of a compound of divalent Eu 5% too small.", "r²SCAN can choose the wrong magnetic order, or give one to a crystal that really has none."], "caution": "Some of these results are doubtful; see the notes after them.", "structure": {"cell": {"a": 9.759, "b": 5.519, "c": 7.316, "beta": 115.99}, "sites": [["Eu", "2a", 0, 0, 0], ["Eu", "4c", 0.1991, 0.9446, 0.602], ["V", "4c", 0.0956, 0.4497, 0.784], ["O", "4c", 0.0355, 0.2196, 0.3212], ["O", "4c", -0.0039, 0.7255, 0.2926], ["O", "4c", 0.1706, 0.3988, 0.0404], ["O", "4c", 0.2369, 0.4237, 0.702]], "relaxed_in": "r²SCAN", "before_relaxation": {"source": "a calculated one from the Open Quantum Materials Database", "space_group": "C2", "cell": {"a": 9.257, "b": 5.553, "c": 7.265, "beta": 116.53}, "sites": [["Eu", "2a", 0, 0, 0], ["Eu", "4c", 0.2019, 0.9538, 0.5987], ["V", "4c", 0.0934, 0.4652, 0.7866], ["O", "4c", 0.0157, 0.2046, 0.3151], ["O", "4c", 0.0438, 0.7017, 0.2768], ["O", "4c", 0.2031, 0.4112, 0.0446], ["O", "4c", 0.2234, 0.5116, 0.6801]]}}, "values": {"formation_energy_eV_per_atom": -3.105, "energy_above_hull_meV_per_atom": 22, "cohesive_energy_eV_per_atom": 6.08, "band_gap_eV": 0.21, "gap_is_direct": false, "least_direct_gap_eV": 0.24, "density_g_per_cm3": 6.43, "volume_Å3_per_atom": 13.62, "magnetic_order": "ferromagnetic", "kind_of_order_is_decided_in_this_method": true, "net_moment_μB_per_formula_unit": 21.0, "dimensions_of_bonding": 3, "is_polar": true, "nearest_neighbours_Å": {"V–O": 1.71, "Eu–O": 2.37}, "neighbours": {"Eu1": "8 O at 2.53 to 2.70 Å [2 more O at 3.40 Å]", "Eu2": "10 O at 2.37 to 3.14 Å", "V": "4 O (1 at 1.71 and 3 at 1.73 Å) [VO₄ tetrahedron, angles 104 to 114°]", "O1 and O4": "1 V at 1.73 Å and 4 Eu at 2.49 to 3.00 Å", "O2": "1 V at 1.73 Å and 4 Eu (1 at 2.56, 2 at 2.64 and 1 at 3.14 Å)", "O3": "1 V at 1.71 Å and 2 Eu at 2.37 and 2.70 Å"}, "shortest_distances_of_other_pairs_Å": {"Eu–V": 3.29, "Eu–Eu": 3.48, "V–V": 3.74}, "lowest_mixture_of_other_formulas": [{"formula": "Eu2VO5", "space_group": "C2/c", "share_of_atoms": 0.615, "formation_energy_eV_per_atom": -3.15, "structure_is_by_analogy": true}, {"formula": "EuVO3", "space_group": "Pnma", "share_of_atoms": 0.385, "formation_energy_eV_per_atom": -3.09, "structure_is_from": "the Materials Project"}], "energy_above_that_mixture_meV_per_atom": 22}, "notes_on_the_results": {"notes": ["DFT reaches this structure both by itself and after a learned potential has taken the relaxation's first steps. No distortion of lower symmetry was looked for, except any that an order of spins or orbitals brings, so the crystal may be unstable against one.", "The crystal's relaxation moved far from the starting structure.", "Through its 8 O, Eu1 shares faces with 4 Eu, edges with 4 Eu and 2 V, and corners with 4 V. Through its 10 O, Eu2 shares faces with 5 Eu, edges with 2 Eu and 3 V, and corners with 6 Eu and 4 V. Through its 4 O, V shares edges with 4 Eu, and corners with 6 Eu.", "Another structure of this formula, one built by analogy with a form of Sr₃V₂O₈, in space group R-3m, lies 3 meV per atom above the crystal, which counts as a tie, and has nearly the same volume.", "The band gap is indirect, from a point near k = (0.57, 0, 0.01) to the zone-boundary point k = (0.5, 0.5, 0). Both edges of the gap belong to the majority spin. The least direct gap within one spin lies at the zone-boundary point k = (0.5, 0.5, 0). r²SCAN puts europium's filled 4f states too high, so the real gap may be much wider than r²SCAN's. Here k is in the reciprocal axes of the conventional cell."]}, "run_times": {"relaxation_and_ground_state": ["The learned potential PET-OMat, first guess at the structure, which DFT may not use (13 atoms): 14 s on 4 vCPUs (AMD EPYC).", "r²SCAN single point, 9 runs (13 atoms, spin-polarised): from 14 s (48 k-points) to 3.2 min (240 k-points) on 4 vCPUs, summing to 9.8 min.", "r²SCAN single point, 10 runs (spin-polarised): from 9 s (13 atoms, 108 k-points, light settings) to 91 s (52 atoms, 36 k-points, light settings) on 16 vCPUs, summing to 4.7 min.", "r²SCAN relaxation, 2 runs (13 atoms, spin-polarised, 9 steps): 79 s (60 k-points) and 84 s (100 k-points) on 4 vCPUs (Intel Xeon 6975P-C).", "r²SCAN relaxation (13 atoms, 108 k-points, spin-polarised, 4 steps): 15 s on 16 vCPUs (AMD EPYC).", "r²SCAN single point with band energies, 3 runs (13 atoms, 240 k-points, spin-polarised): from 2.1 min (bands at 34 k-points) to 3.0 min (bands at 218 k-points) on 4 vCPUs (Intel Xeon), summing to 7.7 min.", "Together these used 2.7 vCPU-hours."]}}